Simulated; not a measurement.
{"formula": "V2RuPt8", "space_group": "C2/m", "property": "relaxed structure and formation energy", "method": {"name": "r²SCAN", "program": "our DFT code", "known_error": "On magnetic metals in our tests, it missed measured formation enthalpies by 0.08 eV per atom and volumes by 2% on average. Its competing phases and elements may have used any of our builds. Put on one zero, their energies agreed within 0.13 meV per atom in nine of ten, but about one magnetic run in fifty ended in another state."}, "notes": ["A learned potential took the relaxation's first steps, and DFT finished it. No distortion of lower symmetry was looked for, except any that an order of spins or orbitals brings, so the crystal may be unstable against one.", "The values with spin–orbit coupling rest on a further run, with no atom moved and the spins started along c. All the others leave it out. In our tests on six compounds, our DFT code and VASP differed by 0.01 eV per atom on average in the coupling's effect on the formation energy.", "The hull is built from a list of measured and predicted phases of these elements, in the same method. Most of those were relaxed by a learned potential and then loosely by DFT, which in a few left the potential's cell as it was.", "In our tests the cohesive energies of 22 transition metals missed by 0.4 eV per atom on average, and a compound carries its elements' errors in proportion.", "The states at the Fermi level are averaged over about 0.1 eV.", "A label such as Pt1 counts that element's sites, in the structure's order.", "The formation energy is relative to bcc V, hcp Ru and fcc Pt.", "Our list of phases has no other structure of this formula, so none was compared.", "The magnetic orders were compared without spin–orbit coupling, which is strong on Ru, and can change which is lowest.", "r²SCAN can give a metal moments that are too large, or that the real one lacks, and can choose the wrong order."], "structure": {"cell": {"a": 14.048, "b": 3.888, "c": 6.202, "beta": 106.07}, "sites": [["V", "4i", 0.2772, 0, 0.356], ["Ru", "2a", 0, 0, 0], ["Pt", "4i", 0.0983, 0, 0.4531], ["Pt", "4i", 0.1815, 0, 0.9136], ["Pt", "4i", 0.357, 0, 0.7993], ["Pt", "4i", 0.4526, 0, 0.2681]], "relaxed_in": "r²SCAN", "before_relaxation": {"source": "a calculated one from the Alexandria database", "space_group": "C2/m", "cell": {"a": 14.097, "b": 3.911, "c": 6.265, "beta": 106.78}, "sites": [["V", "4i", 0.2785, 0, 0.3495], ["Ru", "2a", 0, 0, 0], ["Pt", "4i", 0.0989, 0, 0.4517], ["Pt", "4i", 0.1816, 0, 0.9111], ["Pt", "4i", 0.3545, 0, 0.794], ["Pt", "4i", 0.4532, 0, 0.2672]]}}, "values": {"formation_energy_eV_per_atom": -0.338, "energy_above_hull_meV_per_atom": 65, "cohesive_energy_eV_per_atom": 5.89, "band_gap_eV": 0.0, "states_at_fermi_level_per_eV_per_atom": 0.87, "unenhanced_sommerfeld_coefficient_mJ_per_K2_per_mol_of_atoms": 2.06, "density_g_per_cm3": 17.99, "volume_Å3_per_atom": 14.8, "magnetic_order": "ferrimagnetic", "kind_of_order_is_decided_in_this_method": true, "net_moment_μB_per_formula_unit": 0.44, "formation_energy_with_spin_orbit_eV_per_atom": -0.325, "band_gap_with_spin_orbit_eV": 0.0, "states_at_fermi_level_with_spin_orbit_per_eV_per_atom": 0.89, "dimensions_of_bonding": 3, "is_polar": false, "nearest_neighbours_Å": {"V–Pt": 2.66, "Ru–Pt": 2.75}, "neighbours": {"V": "10 Pt at 2.66 to 2.74 Å and 2 V at 2.88 Å [cuboctahedron]", "Ru": "12 Pt at 2.75 to 2.83 Å [cuboctahedron]", "Pt1": "3 V (2 at 2.66 and 1 at 2.74 Å), 8 Pt at 2.68 to 2.98 Å and 1 Ru at 2.77 Å [cuboctahedron]", "Pt2": "3 V (1 at 2.70 and 2 at 2.73 Å), 8 Pt at 2.72 to 2.79 Å and 1 Ru at 2.75 Å [cuboctahedron]", "Pt3": "3 V (1 at 2.67 and 2 at 2.69 Å), 7 Pt at 2.68 to 2.85 Å and 2 Ru at 2.83 Å [cuboctahedron]", "Pt4": "1 V at 2.67 Å, 9 Pt at 2.72 to 2.85 Å and 2 Ru at 2.76 Å [cuboctahedron]"}, "shortest_distances_of_other_pairs_Å": {"Ru–Ru": 3.89, "V–Ru": 3.91}, "lowest_mixture_of_other_formulas": [{"formula": "VPt5", "space_group": "Cmmm", "share_of_atoms": 0.545, "formation_energy_eV_per_atom": -0.39, "structure_is_from": "Alexandria"}, {"formula": "VPt3", "space_group": "Pm-3m", "share_of_atoms": 0.364, "formation_energy_eV_per_atom": -0.524, "structure_is_from": "the Materials Project"}, {"formula": "Ru", "share_of_atoms": 0.091}], "energy_above_that_mixture_meV_per_atom": 65}, "run_times": {"relaxation_and_ground_state": ["The learned potential PET-OMat, first guess at the structure, which DFT may not use (11 atoms): 11 s on 4 vCPUs (Intel Xeon).", "Our DFT code, r²SCAN single point (11 atoms, 72 k-points, spin-polarised): 1.9 min on 4 vCPUs (Intel Xeon).", "Our DFT code, r²SCAN relaxation, 2 runs (11 atoms, 240 k-points): 17 s (spin-polarised, 6 steps) and 46 s (7 steps) on 16 vCPUs.", "Our DFT code, r²SCAN single point (11 atoms, 200 k-points, light settings): 21 s on 4 vCPUs (Intel Xeon).", "Our DFT code, r²SCAN single point, 18 runs: from 9 s (11 atoms, 240 k-points, spin-polarised, light settings) to 99 s (22 atoms, 120 k-points, spin-polarised, light settings) on 16 vCPUs, summing to 13 min.", "Our DFT code, r²SCAN single point with band energies (11 atoms, 600 k-points, bands at 404 k-points, spin-polarised): 89 s on 16 vCPUs (Intel Xeon).", "Our DFT code, r²SCAN single point with density of states (11 atoms, 135 k-points, 1,080-point k-mesh for the density of states, spin-polarised): 29 s on 16 vCPUs (Intel Xeon).", "Our DFT code, r²SCAN+SOC single point with density of states (11 atoms, 135 k-points, 1,080-point k-mesh for the density of states): 1.9 min on 16 vCPUs (Intel Xeon).", "Together these used 4.8 vCPU-hours."]}}